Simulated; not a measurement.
{"guest": "Sb", "face": "Mo₃Si(110)", "about": "Sb in place of Mo, from the face inwards. That bears on whether it gathers at the face of a growing film of Mo3Si, or is buried in it. The face was cut from the crystal with a = 4.89 Å, with Si outermost.", "method": "Plane-wave PAW DFT in VASP 6.6.1, with its usual datasets at 450 eV. rev-vdW-DF2 made the structures, from the proposals of the learned potential PET-MAD. RPBE, BEEF-vdW and r²SCAN+rVV10 are single points on those, with all lengths scaled to each one's own lattice. The face is an ideal one, in a small cell with no other defect, and energies are electronic unless they say otherwise. The slab is Mo36Si16, 10.1 Å thick with its lowest 16 atoms held, in a cell of 0.68 nm² by 23.9 Å. Its k-mesh is 3×3 for structures and 4×4 shifted for energies, which are extrapolated from a Gaussian smearing of 0.2 eV, and have a dipole correction. The slab's runs have no spin, and each state was tested for a magnet from one start in rev-vdW-DF2. Against rev-vdW-DF2's, lengths are +0.8% in RPBE, +0.4% in BEEF-vdW, -0.2% in r²SCAN+rVV10. The guest is counted from SbH3 less 3/2 H2, in the gas, and the atom that it replaces from solid Mo, which needn't be in equilibrium with this compound.", "search": "One Mo atom was replaced in each of 4 of its planes. At each site, PET-MAD relaxed 32 starts up to 1.5 Å off the site, and DFT the lowest one or two that stayed within 2.4 Å of it and left the other atoms on theirs. Any structure in which whole planes of the film had slid was set aside, even if lower, since these values are for the unfaulted film. The guest may be lower between the atoms, on top of the face, or where a neighbour has filled the site, none of which is sought here, and nor is any barrier.", "known_errors": ["Our check against measurements, mostly quoted ones, had only lone atoms in pure metals, with no halogen and only two on a lattice site. It added the interstitials' zero-point energies. For the deepest H's energy against the enthalpy of solution in the bulk, in 14 cases (H), rev-vdW-DF2 was off by a mean 0.11 eV (24% of their mean size), and by 21% in the changes between them, which met our mark. The first figure is 42% in RPBE, 52% in BEEF-vdW and 23% in r²SCAN+rVV10. For the face's state against the deepest, beside the enthalpy of segregation, in 15 cases (C, S, Si and H), rev-vdW-DF2 was off by a mean 0.29 eV (23% of their mean size), and by 56% in the changes between them, which missed our mark. The first figure is 25% in RPBE, 25% in BEEF-vdW and 30% in r²SCAN+rVV10. Those on a lattice site were off by 0.70 eV (50%) and 0.75 eV (79%), against measurements that we had marked beforehand as weak.", "In random samples, the differences between a case's states and tops moved by a mean 0.01 eV (1% of their mean size) and at most 0.10 eV, in 174 cases, with two more k-points each way in rev-vdW-DF2. Lone atoms' formation energies then moved by a mean 0.01 eV (1% of their mean size) and at most 0.14 eV, in 171 cases. The Bader charges' grid wasn't tested.", "Our DFT code, a second code with its own datasets, differed on the energies between states and tops by a mean 0.02 eV (1% of their mean size) and at most 0.14 eV, in 122 cases, and in r²SCAN+rVV10 by a mean 0.02 eV (1% of their mean size) and at most 0.15 eV, in 122 cases. It didn't repeat the formation energies.", "On lattice sites, a larger slab moved those differences in rev-vdW-DF2 by a mean 0.11 eV (13% of their mean size) and at most 0.53 eV, in 18 cases, and the formation energies by a mean 0.09 eV (5% of their mean size) and at most 0.59 eV, in 20 cases.", "Between the atoms, a larger slab moved those differences in rev-vdW-DF2 by a mean 0.08 eV (4% of their mean size) and at most 0.37 eV, in 9 cases, and the formation energies by a mean 0.05 eV (4% of their mean size) and at most 0.20 eV, in 9 cases.", "With three times the starts, on the same potential, 1 of 119 states and 1 of 15 tops were new or over 0.05 eV lower."], "sites": [{"site_under_the_outermost_atoms_Å": 0.6, "the_guest_lies": "beside or over the vacancy, rather than in it", "formation_energy_eV": {"rev-vdW-DF2": -0.93, "RPBE": -0.41, "BEEF-vdW": -0.72, "r²SCAN+rVV10": -0.74, "range": "0.52 eV, 74% of their mean size", "signs": "agree"}, "energy_over_that_at_4.1_Å_eV": {"rev-vdW-DF2": -2.5, "RPBE": -2.41, "BEEF-vdW": -2.38, "r²SCAN+rVV10": -2.55, "range": "0.17 eV, 7% of their mean size", "signs": "agree"}, "in_rev-vdW-DF2": {"move_off_the_site_Å": 2.38, "height_over_the_clean_face's_outermost_atoms_Å": 0.95, "nearest_neighbours_Å": {"Si": [2.68, 2.85, 2.85], "Mo": [2.91, 2.91]}, "bader_charge_e": 0.02, "largest_move_of_a_film_atom_Å": 0.09, "it_and_its_neighbours_Å": "Sb 0.00 0.00 0.95; Si 2.06 -1.46 0.05; Si -2.34 -1.29 -0.04; Si 0.43 2.64 -0.04; Mo 1.29 0.60 -1.59; Mo -0.14 -1.42 -1.59"}}, {"site_under_the_outermost_atoms_Å": 1.5, "the_guest_lies": "beside or over the vacancy, rather than in it", "formation_energy_eV": {"rev-vdW-DF2": -0.48, "RPBE": -0.03, "BEEF-vdW": -0.32, "r²SCAN+rVV10": -0.35, "range": "0.45 eV, 153% of their mean size", "signs": "too near zero to tell"}, "energy_over_that_at_4.1_Å_eV": {"rev-vdW-DF2": -2.04, "RPBE": -2.04, "BEEF-vdW": -1.99, "r²SCAN+rVV10": -2.17, "range": "0.18 eV, 9% of their mean size", "signs": "agree"}, "in_rev-vdW-DF2": {"move_off_the_site_Å": 2.15, "height_over_the_clean_face's_outermost_atoms_Å": 0.62, "nearest_neighbours_Å": {"Si": [2.55, 2.55], "Mo": [3.04, 3.04, 3.08, 3.08]}, "bader_charge_e": -0.25, "largest_move_of_a_film_atom_Å": 0.29, "it_and_its_neighbours_Å": "Sb 0.00 0.00 0.62; Si -0.88 2.31 -0.01; Si 0.88 -2.31 -0.01; Mo 2.76 -0.44 -0.58; Mo -2.76 0.44 -0.58; Mo -1.27 -1.83 -1.51; Mo 1.27 1.83 -1.51"}}, {"site_under_the_outermost_atoms_Å": 2.4, "the_guest_lies": "in the site", "formation_energy_eV": {"rev-vdW-DF2": 1.68, "RPBE": 2.16, "BEEF-vdW": 1.79, "r²SCAN+rVV10": 1.94, "range": "0.48 eV, 25% of their mean size", "signs": "agree"}, "energy_over_that_at_4.1_Å_eV": {"rev-vdW-DF2": 0.11, "RPBE": 0.16, "BEEF-vdW": 0.13, "r²SCAN+rVV10": 0.13, "range": "0.05 eV, 38% of their mean size", "signs": "agree"}, "in_rev-vdW-DF2": {"move_off_the_site_Å": 0.09, "height_over_the_clean_face's_outermost_atoms_Å": -2.29, "nearest_neighbours_Å": {"Mo": [2.57, 2.59, 2.88, 2.88, 3.05, 3.05, 3.05, 3.05], "Si": [2.64, 2.76, 2.89, 2.9]}, "bader_charge_e": -0.05, "largest_move_of_a_film_atom_Å": 0.18, "it_and_its_neighbours_Å": "Sb 0.00 0.00 -2.29; Mo -1.51 1.07 -4.07; Mo 1.49 -1.05 -0.46; Si -0.79 0.56 0.17; Si 2.10 -1.49 -3.29; Mo -0.22 -2.87 -2.36; Mo 2.64 1.16 -2.36; Si -2.31 -1.46 -3.25; Si 0.61 2.66 -3.25; Mo -0.11 -1.44 -4.97; Mo 1.32 0.58 -4.97; Mo -1.66 -1.87 -0.55; Mo 1.21 2.19 -0.55"}}, {"site_under_the_outermost_atoms_Å": 4.1, "the_guest_lies": "in the site", "formation_energy_eV": {"rev-vdW-DF2": 1.57, "RPBE": 2.01, "BEEF-vdW": 1.66, "r²SCAN+rVV10": 1.81, "range": "0.44 eV, 25% of their mean size", "signs": "agree"}, "in_rev-vdW-DF2": {"move_off_the_site_Å": 0.07, "height_over_the_clean_face's_outermost_atoms_Å": -4.04, "nearest_neighbours_Å": {"Mo": [2.51, 2.56, 2.99, 3.0, 3.01, 3.02, 3.04, 3.04, 3.05, 3.05], "Si": [2.82, 2.82, 2.86, 2.87]}, "bader_charge_e": -0.03, "largest_move_of_a_film_atom_Å": 0.13, "it_and_its_neighbours_Å": "Sb 0.00 0.00 -4.04; Mo -1.46 1.03 -5.81; Mo 1.51 -1.07 -2.28; Si 2.15 1.61 -3.16; Si -0.80 -2.56 -3.16; Si -2.23 1.57 -3.16; Si 0.68 -0.48 -6.80; Mo 2.81 -0.47 -4.97; Mo 1.38 -2.49 -4.97; Mo -0.08 1.58 -1.48; Mo -1.52 -0.46 -1.48; Mo 1.36 2.06 -5.81; Mo -1.49 -1.97 -5.81; Mo -0.05 3.05 -4.06; Mo -2.89 -0.97 -4.06"}}], "doubts": ["Some of these results are doubtful; see the notes after them."], "notes_on_the_results": {"doubts": ["The state at 2.4 Å isn't the lowest that was found. A structure with one of the film's atoms moved by over 1.5 Å lies 1.20 eV lower, in rev-vdW-DF2 on the structures' mesh, and such structures weren't sought for themselves."]}, "run_times": ["rev-vdW-DF2 single points on a crystal at several volumes in VASP, 2 runs (1 to 8 atoms): 353 to 710 s each on 16 vCPUs (AMD EPYC).", "RPBE single points on a crystal at several volumes in VASP, 2 runs (1 to 8 atoms): 25 to 120 s each on 16 vCPUs (AMD EPYC).", "BEEF-vdW single points on a crystal at several volumes in VASP, 2 runs (1 to 8 atoms): 420 to 517 s each on 16 vCPUs (AMD EPYC, Intel Xeon).", "r²SCAN+rVV10 single points on a crystal at several volumes in VASP, 2 runs (1 to 8 atoms): 94 to 455 s each on 16 vCPUs (AMD EPYC).", "a search with the learned potential PET-MAD, 5 runs (52 atoms): 38 to 49 s each on 16 vCPUs (AMD EPYC, Intel Xeon).", "rev-vdW-DF2 relaxation of a slab in VASP, with the learned potential PET-MAD choosing the steps, 8 runs (52 atoms): 641 to 1,158 s each on 16 vCPUs (AMD EPYC, Intel Xeon).", "rev-vdW-DF2 single point on a slab in VASP, with Bader's charges by critic2, 5 runs (52 atoms): 696 to 1,645 s each on 16 vCPUs (AMD EPYC).", "RPBE, BEEF-vdW and r²SCAN+rVV10 single points on a slab in VASP, 5 runs (52 atoms): 2,127 to 4,132 s each on 16 vCPUs (AMD EPYC, Intel Xeon).", "rev-vdW-DF2 test for spin in VASP, 5 runs (52 atoms): 1,137 to 1,970 s each on 16 vCPUs (AMD EPYC, Intel Xeon).", "rev-vdW-DF2 relaxation of a molecule, and its single points in four functionals, in VASP, 2 runs (2 to 4 atoms): 132 to 213 s each on 16 vCPUs (AMD EPYC)."]}